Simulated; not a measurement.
{"formula": "Zr4GaSn", "space_group": "P4/mcc", "property": "Bader charges", "method": {"name": "r²SCAN, with Bader's analysis of the density", "program": "our DFT code", "known_error": "In our tests on over 100 crystals, our DFT code's and VASP's mean charges of an element differed by 0.01 e in the median, and by about 0.3 e at most, in perchlorates, where our DFT code's match a calculation with all the electrons."}, "notes": ["A Bader charge is not an oxidation state: in a salt it's usually smaller, and in an alloy it also counts how the atoms share the space.", "Our own script averages the atoms' charges, and gives any maximum of the density on a bond between two like atoms of a non-metal or metalloid to those atoms.", "Electrons between the atoms, as in an electride, count as an atom's unless the density has a maximum there.", "The values leave out spin–orbit coupling."], "structure": {"cell": {"a": 6.807, "c": 5.606}, "sites": [["Zr", "8m", 0.144, 0.3389, 0], ["Ga", "2a", 0, 0, 0.25], ["Sn", "2c", 0.5, 0.5, 0.25]], "relaxed_in": "r²SCAN", "starting_structure": "a calculated one from the Alexandria database"}, "values": {"mean_charges_e": {"Zr": 0.78, "Ga": -1.64, "Sn": -1.47}, "mean_basin_volumes_Å3": {"Zr": 19.9, "Ga": 23.1, "Sn": 27.2}}, "ground_state": {"method": "r²SCAN", "program": "our DFT code", "energy_above_hull_meV_per_atom": 46, "magnetic_order": "none"}, "run_times": {"this_property": ["Our DFT code, r²SCAN single point with Bader charges (12 atoms, 350 k-points): 33 s on 4 vCPUs (AMD EPYC)."]}}